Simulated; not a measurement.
{"molecule": "TaCl3(NMe2)", "what": "How trichloro(dimethylamido)tantalum ionises, takes up an electron and breaks into ions, in the gas", "formula": "C2H6Cl3NTa", "ligands": {"NMe2": "dimethylamido"}, "about": "Each species is calculated as one molecule in vacuum, in its lowest form found. Molecules are chosen to fill series, and some have never been made.", "series": ["The ions of MCl3(NMe2), in the gas", "The ions of TaCl3X, in the gas", "The ions of TaClₙ(NMe2), in the gas", "The ions of TaCl₄₋ₙ(NMe2)ₙ, in the gas", "Ions by the loss of Cl from MCl3(NMe2), in the gas", "Ions by the loss of Cl from TaCl3X, in the gas", "Ions by the loss of Cl from TaClₙ(NMe2), in the gas", "Ions by the loss of NMe2 from MCl3(NMe2), in the gas", "Ions by the loss of X from TaCl3X, in the gas", "Ions by the loss of NMe2 from TaClₙ(NMe2), in the gas"], "method": {"program": "PySCF 2.15.1, with density fitting. Our own code converges most of its orbitals, by direct minimisation, moves the atoms, and does some of its sums in a faster order.", "structures": "Relaxed in ωB97X-D3(BJ) and def2-TZVP (def2-SVP on C and H past 12 atoms), with core potentials beyond Kr, and with diffuse s and p functions for an anion. Differences of its forces gave the harmonic vibrations. Hirshfeld's charges and spins rest on spherical, spin-restricted Hartree–Fock atoms in their ground configurations, with fractional fillings.", "search": "A neutral's shapes, conformers and spins were searched with the learned potential OrbMol-v2, and then with DFT. Each ion was relaxed in its likely spins, first in def2-SVP, from the neutral's structure, from forms that the potential proposed and, with up to 8 atoms, from stretched and bent ones. NMe2⁺ also started with a hydrogen moved on to the radical's N, O or S. An ion is given in the lowest form that any start reached, even if its bonds changed. Other isomers weren't searched for, and may lie lower.", "energies": "Differences of single points on those structures, with all electrons and scalar relativity (X2C), in x2c-TZVPPall with diffuse s, p and d functions (on H, x2c-TZVPall with a diffuse s). Each electronic state is the lowest found in ωB97X-D3(BJ), and the other methods start from it. Open shells are unrestricted, and so is a singlet where that was found to lower it. The main method is ωB97M-V, whose VV10 term is added after convergence, and B2GP-PLYP is a double hybrid. Each species has the spin that is lowest in ωB97M-V, unless all three other functionals put another lower. PBE0, and r²SCAN more so, tend to spread a hole or an extra electron too widely, which makes such ions too stable. An anion counts only if it holds its electron, in ωB97M-V and at its own structure, since the energy of one that doesn't depends on the basis.", "CCSD(T)": "On BHandHLYP's determinant of the same state, in x2c-QZVPPall with diffuse s to f functions (on H, x2c-TZVPPall with diffuse s and p). The empty orbitals are cut to the natural ones with fillings over about 10⁻⁴, and MP2 adds the rest. The valence is correlated, with the outer core of groups 1 to 12 and the filled d shell of groups 13 and 14. It isn't extrapolated to a complete basis.", "shared_terms": "Every method's value includes the same spin–orbit shift, from two-component X2C with Boettger's screening, in a split-valence basis, with 30% exact and 70% non-collinear Slater exchange, whose spin part is scaled where a transition metal's spin would otherwise change. In tests that scaling itself lowered a state by up to 0.14 eV (2% of an ionisation energy), and which states had it isn't recorded. The shift can also miss much of a degenerate level's lowering, which matters most in small radicals of heavy metals. Adiabatic values and thresholds are for 0 K, with the same unscaled zero-point energies. Vertical ones have none. An affinity is positive where the anion lies below the neutral.", "neutrals_whose_search_was_refined_in_PBE0-D3(BJ)_in_dft": ["TaCl3(NMe2)", "TaCl3", "NMe2"]}, "checks_against_measurements": ["On 24 measured vertical ionisation energies of transition metals' compounds (d⁰ and d¹⁰ halides and oxides, metallocenes and two carbonyls), ωB97M-V is off by a mean of 0.22 eV (2.3%), which passes the limit of 5% that was set beforehand, as do its trends. It had no case like this one, so this counts as unchecked.", "On 23 measured adiabatic ionisation energies of transition metals' compounds (small oxides, carbonyls, Cp compounds and three monofluorides), ωB97M-V is off by a mean of 0.22 eV (2.9%), which passes the limit of 5% that was set beforehand, as do its trends. It had no case like this one, so this counts as unchecked.", "On 36 measured adiabatic electron affinities of transition metals' compounds (mostly oxides and carbonyls, with only two halides), ωB97M-V is off by a mean of 0.20 eV (9.8%), which passes the limit of 12% that was set beforehand, as do its trends. It had no case like this one, so this counts as unchecked.", "On 14 measured vertical detachment energies (two thirds of them of metal halides' closed-shell anions), ωB97M-V is off by a mean of 0.13 eV (2.7%), but that is too few to judge. It gave no value for 1 more. Its mean signed error is -2.0%, and its largest is 0.22 eV. Its differences between related molecules are 17% off, and 5 of the 5 that are clearly not zero have the right sign. The other methods' mean errors are PBE0-D3(BJ) 11.1% on 14, r²SCAN-D4 15.0% on 14, B2GP-PLYP-D3(BJ) 5.4% on 14, CCSD(T) 1.2% on 14.", "On 16 measured thresholds of dissociative ionisation (of halomethanes, three hydrides and three carbonyls), ωB97M-V is off by a mean of 0.25 eV (2.1%), which passes the limit of 3% that was set beforehand, as do its trends. It had no case like this one, so this counts as unchecked.", "Vertical affinities and the other thresholds have no check of their own."], "check_of_the_search": "120 of these molecules, of up to 25 atoms, were drawn at random and calculated again from other starts, with twice the search. Of 63 main-group ones, 59 kept their ionisation energies and adiabatic affinity within 0.05 eV (about 0.5% of an ionisation energy), and in 1 a value changed by over 0.2 eV or only one search found the ion. Of 57 with a transition metal, 54 kept their ionisation energies and adiabatic affinity within 0.05 eV (about 0.5% of an ionisation energy), and in none a value changed by over 0.2 eV or only one search found the ion.", "check_in_a_second_code": "Psi4 1.11 repeated ωB97M-V's single points for 56 small molecules drawn at random, from its own first guess and with no search for the electronic state. Of 99 adiabatic ionisation energies and affinities, 88 agree within 0.02 eV (about 0.2% of an ionisation energy, or 1% of an affinity), and 9 differ by over 0.1 eV. In 8 of those Psi4's total energies are the higher, as they would be if it stopped in a higher state. The median difference is 0.3 meV. ", "doubts": ["Some of these results are doubtful; see the notes after them."], "ionisation": {"vertical_ionisation_energy": {"eV": {"ωB97M-V": 6.97, "PBE0-D3(BJ)": 6.85, "r²SCAN-D4": 6.72, "B2GP-PLYP-D3(BJ)": 6.69, "CCSD(T)": 6.79}, "agreement": "They agree on its sign, and span 0.28 eV (4% of ωB97M-V's).", "of_which_eV": {"spin–orbit": 0.03}}, "adiabatic_ionisation_energy": {"eV": {"ωB97M-V": 6.5, "PBE0-D3(BJ)": 6.4, "r²SCAN-D4": 6.3, "B2GP-PLYP-D3(BJ)": 6.28, "CCSD(T)": 6.39}, "agreement": "They agree on its sign, and span 0.22 eV (3% of ωB97M-V's).", "of_which_eV": {"zero-point": 0.03, "spin–orbit": 0.01}}, "the_ion's_relaxation_from_the_neutral's_structure_in_ωB97M-V_eV": -0.48, "the_orbital_that_is_emptied_in_ωB97M-V": {"percent_on": {"Ta 5d": 72, "Cl 3p": 18, "beyond the free atoms' filled and partly filled shells": 5}, "rms_radius_Å": 1.6, "without_that_electron_it_is_a": "singlet"}}, "attachment": {"vertical_electron_affinity": {"eV": {"ωB97M-V": 0.64, "PBE0-D3(BJ)": 0.58, "r²SCAN-D4": 0.5, "B2GP-PLYP-D3(BJ)": 0.45, "CCSD(T)": 0.51}, "agreement": "They agree on its sign, and span 0.19 eV (30% of ωB97M-V's).", "of_which_eV": {"spin–orbit": 0.04}}, "adiabatic_electron_affinity": {"eV": {"ωB97M-V": 1.14, "PBE0-D3(BJ)": 0.99, "r²SCAN-D4": 1.0, "B2GP-PLYP-D3(BJ)": 1.0, "CCSD(T)": 1.16}, "agreement": "They agree on its sign, and span 0.17 eV (15% of ωB97M-V's).", "of_which_eV": {"zero-point": 0.04, "spin–orbit": 0.05}}, "anion's_vertical_detachment_energy": {"eV": {"ωB97M-V": 1.76, "PBE0-D3(BJ)": 1.59, "r²SCAN-D4": 1.54, "B2GP-PLYP-D3(BJ)": 1.58, "CCSD(T)": 1.72}, "agreement": "They agree on its sign, and span 0.22 eV (12% of ωB97M-V's).", "of_which_eV": {"spin–orbit": 0.08}}, "the_ion's_relaxation_from_the_neutral's_structure_in_ωB97M-V_eV": -0.45, "the_extra_electron's_orbital_in_the_relaxed_anion_in_ωB97M-V": {"percent_on": {"Ta 5d": 72, "Ta 6s": 18, "Cl 3p": 5}, "rms_radius_Å": 1.7, "note": "One of the two states is a broken-symmetry singlet, which can make this orbital too local.", "without_that_electron_it_is_a": "doublet"}}, "breaking": {"a_threshold_is": "The least energy that an electron has to bring, for two parts at rest in their lowest forms. An ion can appear later than that, since no barrier or rate of breaking is calculated, and attachment happens only at the molecule's resonances, which aren't calculated either. A negative threshold means that the step gives out energy. To break a bond into neutrals or an ion pair, an electron usually has to excite the molecule first, which can take several eV more than the energy given. Only the breaks that are listed were calculated, and another, such as one within a ligand or the loss of H2 or HX, may need less.", "breaks": [{"parts": [{"species": "TaCl2(NMe2)", "name": "dichloro(dimethylamido)tantalum", "spins": {"TaCl2(NMe2)": "singlet", "TaCl2(NMe2)⁺": "doublet", "TaCl2(NMe2)⁻": "doublet"}, "in_ωB97M-V_eV": {"adiabatic ionisation energy": 6.56, "adiabatic electron affinity": 0.83}}, {"species": "Cl", "name": "chlorine atom", "spins": {"Cl": "doublet", "Cl⁺": "triplet", "Cl⁻": "singlet"}, "in_ωB97M-V_eV": {"adiabatic ionisation energy": 12.99, "adiabatic electron affinity": 3.59}}], "thresholds": [{"bond dissociation energy at 0 K": "TaCl3(NMe2) → TaCl2(NMe2) + Cl", "eV": {"ωB97M-V": 4.56, "PBE0-D3(BJ)": 4.67, "r²SCAN-D4": 4.68, "B2GP-PLYP-D3(BJ)": 4.65, "CCSD(T)": 4.52}, "agreement": "They agree on its sign, and span 0.16 eV (4% of ωB97M-V's).", "of_which_eV": {"zero-point": -0.03, "spin–orbit": -0.13}}, {"dissociative ionisation": "e⁻ + TaCl3(NMe2) → TaCl2(NMe2)⁺ + Cl + 2 e⁻", "eV": {"ωB97M-V": 11.12, "PBE0-D3(BJ)": 11.06, "r²SCAN-D4": 11.03, "B2GP-PLYP-D3(BJ)": 11.01, "CCSD(T)": 10.99}, "agreement": "They agree on its sign, and span 0.13 eV (1% of ωB97M-V's).", "of_which_eV": {"zero-point": -0.02, "spin–orbit": -0.03}, "dissociation_energy_of_TaCl3(NMe2)⁺_into_these_in_ωB97M-V_eV": 4.62}, {"dissociative ionisation": "e⁻ + TaCl3(NMe2) → TaCl2(NMe2) + Cl⁺ + 2 e⁻", "eV": {"ωB97M-V": 17.54, "PBE0-D3(BJ)": 17.64, "r²SCAN-D4": 17.7, "B2GP-PLYP-D3(BJ)": 17.54, "CCSD(T)": 17.42}, "agreement": "They agree on its sign, and span 0.28 eV (2% of ωB97M-V's).", "of_which_eV": {"zero-point": -0.03, "spin–orbit": -0.1}, "dissociation_energy_of_TaCl3(NMe2)⁺_into_these_in_ωB97M-V_eV": 11.04}, {"dissociative attachment": "e⁻ + TaCl3(NMe2) → TaCl2(NMe2)⁻ + Cl", "eV": {"ωB97M-V": 3.73, "PBE0-D3(BJ)": 3.86, "r²SCAN-D4": 3.92, "B2GP-PLYP-D3(BJ)": 3.78, "CCSD(T)": 3.57}, "agreement": "They agree on its sign, and span 0.35 eV (9% of ωB97M-V's).", "of_which_eV": {"zero-point": -0.08, "spin–orbit": -0.08}, "dissociation_energy_of_TaCl3(NMe2)⁻_into_these_in_ωB97M-V_eV": 4.87}, {"dissociative attachment": "e⁻ + TaCl3(NMe2) → TaCl2(NMe2) + Cl⁻", "eV": {"ωB97M-V": 0.97, "PBE0-D3(BJ)": 1.15, "r²SCAN-D4": 1.11, "B2GP-PLYP-D3(BJ)": 1.14, "CCSD(T)": 0.99}, "agreement": "They agree on its sign, and span 0.18 eV (19% of ωB97M-V's).", "of_which_eV": {"zero-point": -0.03, "spin–orbit": -0.09}, "dissociation_energy_of_TaCl3(NMe2)⁻_into_these_in_ωB97M-V_eV": 2.11}, {"ion pair": "e⁻ + TaCl3(NMe2) → TaCl2(NMe2)⁺ + Cl⁻ + e⁻", "eV": {"ωB97M-V": 7.53, "PBE0-D3(BJ)": 7.54, "r²SCAN-D4": 7.46, "B2GP-PLYP-D3(BJ)": 7.5, "CCSD(T)": 7.47}, "agreement": "They agree on its sign, and span 0.08 eV (1% of ωB97M-V's).", "of_which_eV": {"zero-point": -0.02, "spin–orbit": 0.01}}]}, {"parts": [{"species": "TaCl3", "name": "tantalum trichloride", "spins": {"TaCl3": "singlet", "TaCl3⁺": "doublet", "TaCl3⁻": "quartet"}, "in_ωB97M-V_eV": {"adiabatic ionisation energy": 7.69, "adiabatic electron affinity": 1.27}}, {"species": "NMe2", "name": "dimethylaminyl radical", "spins": {"NMe2": "doublet", "NMe2⁺": "singlet", "NMe2⁻": "singlet"}, "in_ωB97M-V_eV": {"adiabatic ionisation energy, to NMe2⁺ (rearranged)": 5.76, "adiabatic electron affinity": 0.47}, "notes": ["NMe2⁺ has 1 stretched or broken C–H bond (1.97 Å) and 1 new N–H contact at a bonding distance (1.02 Å).", "In the search's def2-SVP, the lowest form with the neutral's bonds is a triplet 3.2 eV higher, which may not be a minimum."]}], "thresholds": [{"bond dissociation energy at 0 K": "TaCl3(NMe2) → TaCl3 + NMe2", "eV": {"ωB97M-V": 3.7, "PBE0-D3(BJ)": 3.79, "r²SCAN-D4": 3.68, "B2GP-PLYP-D3(BJ)": 3.95, "CCSD(T)": 3.82}, "agreement": "They agree on its sign, and span 0.27 eV (7% of ωB97M-V's).", "of_which_eV": {"zero-point": -0.14, "spin–orbit": -0.12}}, {"dissociative ionisation": "e⁻ + TaCl3(NMe2) → TaCl3⁺ + NMe2 + 2 e⁻", "eV": {"ωB97M-V": 11.39, "PBE0-D3(BJ)": 11.31, "r²SCAN-D4": 11.16, "B2GP-PLYP-D3(BJ)": 11.45, "CCSD(T)": 11.41}, "agreement": "They agree on its sign, and span 0.29 eV (3% of ωB97M-V's).", "of_which_eV": {"zero-point": -0.12, "spin–orbit": 0.04}, "dissociation_energy_of_TaCl3(NMe2)⁺_into_these_in_ωB97M-V_eV": 4.89}, {"dissociative ionisation": "e⁻ + TaCl3(NMe2) → TaCl3 + NMe2⁺ (rearranged) + 2 e⁻", "eV": {"ωB97M-V": 9.45, "PBE0-D3(BJ)": 9.68, "r²SCAN-D4": 9.67, "B2GP-PLYP-D3(BJ)": 9.68, "CCSD(T)": 9.55}, "agreement": "They agree on its sign, and span 0.23 eV (2% of ωB97M-V's).", "of_which_eV": {"zero-point": 0.01, "spin–orbit": -0.12}, "dissociation_energy_of_TaCl3(NMe2)⁺_into_these_in_ωB97M-V_eV": 2.95}, {"dissociative attachment": "e⁻ + TaCl3(NMe2) → TaCl3⁻ + NMe2", "eV": {"ωB97M-V": 2.43, "PBE0-D3(BJ)": 2.38, "r²SCAN-D4": 2.39, "B2GP-PLYP-D3(BJ)": 2.71, "CCSD(T)": 2.52}, "agreement": "They agree on its sign, and span 0.33 eV (14% of ωB97M-V's).", "of_which_eV": {"zero-point": -0.15, "spin–orbit": 0.05}, "dissociation_energy_of_TaCl3(NMe2)⁻_into_these_in_ωB97M-V_eV": 3.57}, {"dissociative attachment": "e⁻ + TaCl3(NMe2) → TaCl3 + NMe2⁻", "eV": {"ωB97M-V": 3.23, "PBE0-D3(BJ)": 3.39, "r²SCAN-D4": 3.28, "B2GP-PLYP-D3(BJ)": 3.49, "CCSD(T)": 3.31}, "agreement": "They agree on its sign, and span 0.26 eV (8% of ωB97M-V's).", "of_which_eV": {"zero-point": -0.21, "spin–orbit": -0.12}, "dissociation_energy_of_TaCl3(NMe2)⁻_into_these_in_ωB97M-V_eV": 4.37}, {"ion pair": "e⁻ + TaCl3(NMe2) → TaCl3⁻ + NMe2⁺ (rearranged) + e⁻", "eV": {"ωB97M-V": 8.18, "PBE0-D3(BJ)": 8.26, "r²SCAN-D4": 8.38, "B2GP-PLYP-D3(BJ)": 8.44, "CCSD(T)": 8.25}, "agreement": "They agree on its sign, and span 0.26 eV (3% of ωB97M-V's).", "of_which_eV": {"zero-point": 0.0, "spin–orbit": 0.05}}]}], "notes": ["In ωB97M-V the lowest dissociative ionisation here is e⁻ + TaCl3(NMe2) → TaCl3 + NMe2⁺ (rearranged) + 2 e⁻, at 9.45 eV. It's the lowest in the other methods too.", "Of the thresholds given, the lowest whose ion keeps its own bonds is e⁻ + TaCl3(NMe2) → TaCl2(NMe2)⁺ + Cl + 2 e⁻, at 11.12 eV.", "In ωB97M-V the lowest dissociative attachment here is e⁻ + TaCl3(NMe2) → TaCl2(NMe2) + Cl⁻, at 0.97 eV. It's the lowest in the other methods too."]}, "structures": [{"species": "TaCl3(NMe2)", "spin": "doublet", "⟨S²⟩_in_ωB97M-V": 0.75, "in_ωB97X-D3(BJ)": {"parts": [{"part": "Ta", "count": 1, "Hirshfeld_charge_e": 0.54, "Hirshfeld_spin": 0.8}, {"part": "Cl", "count": 2, "distances_Å": {"Ta–Cl": 2.311}, "Hirshfeld_charge_e": -0.19, "Hirshfeld_spin": 0.05}, {"part": "Cl", "count": 1, "distances_Å": {"Ta–Cl": 2.297}, "Hirshfeld_charge_e": -0.18, "Hirshfeld_spin": 0.06}, {"part": "NMe2", "count": 1, "distances_Å": {"Ta–N": 1.921}, "Hirshfeld_charge_e": 0.02, "Hirshfeld_spin": 0.04}], "angles_degrees": {"Cl–Ta–Cl": [105, 106, 124], "Cl–Ta–N": [102, 119]}, "zero_point_energy_eV": 2.341, "atoms_Å": "Ta 0.000 0.000 0.000; Cl -0.328 0.884 2.109; Cl -1.797 -1.384 -0.362; Cl 0.199 1.270 -1.920; C 2.198 -2.154 0.079; N 1.751 -0.775 0.153; C 2.808 0.203 0.386; H 2.684 -2.459 1.022; H 2.922 -2.287 -0.744; H 1.339 -2.816 -0.102; H 3.312 0.020 1.350; H 3.552 0.187 -0.429; H 2.385 1.224 0.425"}}, {"species": "TaCl3(NMe2)⁺", "spin": "singlet", "spins_relaxed": ["singlet", "triplet"], "starts_relaxed": {"by the learned potential": 24, "by DFT": 3}, "in_ωB97X-D3(BJ)": {"parts": [{"part": "Ta", "count": 1, "Hirshfeld_charge_e": 0.75}, {"part": "Cl", "count": 2, "distances_Å": {"Ta–Cl": 2.238}, "Hirshfeld_charge_e": -0.02}, {"part": "Cl", "count": 1, "distances_Å": {"Ta–Cl": 2.218}, "Hirshfeld_charge_e": 0.02}, {"part": "NMe2", "count": 1, "distances_Å": {"Ta–N": 1.876}, "Hirshfeld_charge_e": 0.26}], "angles_degrees": {"Cl–Ta–Cl": [110, 112], "Cl–Ta–N": [108]}, "zero_point_energy_eV": 2.37, "atoms_Å": "Ta 0.000 0.000 0.000; Cl 0.509 -0.461 2.130; Cl -1.104 -1.723 -0.906; Cl -1.142 1.893 -0.175; C 2.225 1.281 -1.718; N 1.611 0.201 -0.941; C 2.389 -1.048 -0.842; H 2.391 0.938 -2.751; H 3.191 1.553 -1.265; H 1.569 2.160 -1.730; H 1.853 -1.803 -0.237; H 2.542 -1.473 -1.845; H 3.353 -0.850 -0.348"}}, {"species": "TaCl3(NMe2)⁻", "spin": "singlet", "⟨S²⟩_in_ωB97M-V": 0.3, "spins_relaxed": ["singlet", "triplet"], "electronic_energies_of_other_low_spins_over_this_one_eV": {"triplet": {"ωB97M-V": 0.04, "PBE0-D3(BJ)": 0.02, "r²SCAN-D4": 0.1, "B2GP-PLYP-D3(BJ)": 0.11}}, "starts_relaxed": {"by the learned potential": 40, "by DFT": 5}, "in_ωB97X-D3(BJ)": {"parts": [{"part": "Ta", "count": 1, "Hirshfeld_charge_e": 0.22, "Hirshfeld_spin": 0.0}, {"part": "Cl", "count": 1, "distances_Å": {"Ta–Cl": 2.374}, "Hirshfeld_charge_e": -0.33, "Hirshfeld_spin": 0.0}, {"part": "Cl", "count": 1, "distances_Å": {"Ta–Cl": 2.395}, "Hirshfeld_charge_e": -0.33, "Hirshfeld_spin": 0.02}, {"part": "Cl", "count": 1, "distances_Å": {"Ta–Cl": 2.395}, "Hirshfeld_charge_e": -0.33, "Hirshfeld_spin": -0.02}, {"part": "NMe2", "count": 1, "distances_Å": {"Ta–N": 1.958}, "Hirshfeld_charge_e": -0.23, "Hirshfeld_spin": 0.0}], "angles_degrees": {"Cl–Ta–Cl": [93, 156], "Cl–Ta–N": [94, 145]}, "zero_point_energy_eV": 2.302, "atoms_Å": "Ta 0.000 0.000 0.000; Cl -1.681 1.553 0.630; Cl -0.654 -1.573 1.683; Cl 0.157 0.885 -2.219; C 1.983 -1.650 -0.639; N 1.907 -0.425 0.126; C 3.137 0.050 0.681; H 2.313 -2.514 -0.029; H 2.621 -1.554 -1.539; H 0.961 -1.913 -1.014; H 3.584 -0.686 1.382; H 3.891 0.261 -0.107; H 2.947 0.982 1.234"}}], "notes_on_the_results": {"doubts": ["The triplet of TaCl3(NMe2)⁻ lies too close to its singlet to be sure of its spin.", "In ωB97M-V, TaCl3(NMe2)⁻ is a mixture of spins (⟨S²⟩ is 0.30, against 0.00 for a pure singlet), and no energy is corrected for that.", "The methods disagree on the spin of TaCl2(NMe2): the triplet is lower in PBE0-D3(BJ), by up to 0.02 eV. The relaxed TaCl2(NMe2) is taken as the singlet in every method.", "In ωB97M-V, TaCl2(NMe2) is a mixture of spins (⟨S²⟩ is 0.37, against 0.00 for a pure singlet), and no energy is corrected for that.", "The methods disagree on the spin of TaCl2(NMe2)⁻: the quartet is lower in PBE0-D3(BJ) and r²SCAN-D4, by up to 0.09 eV. The relaxed TaCl2(NMe2)⁻ is taken as the doublet in every method.", "The methods disagree on the spin of TaCl3: the triplet is lower in PBE0-D3(BJ), by up to 0.03 eV. The relaxed TaCl3 is taken as the singlet in every method.", "In ωB97M-V, TaCl3 is a mixture of spins (⟨S²⟩ is 0.43, against 0.00 for a pure singlet), and no energy is corrected for that.", "The doublet of TaCl3⁻ lies too close to its quartet to be sure of its spin."]}, "run_times": ["ωB97X-D3(BJ) relaxations of a neutral species, with its vibrations, and its single points in four functionals and with spin–orbit coupling, and its ions at that structure, its Hartree–Fock orbitals and its dipole in small fields, in PySCF, 2 runs (12 to 13 atoms): 1,741 to 1,805 s each on 8 vCPUs (AMD EPYC, Intel Xeon).", "CCSD(T) in a quadruple-zeta basis, in PySCF, 6 runs (13 atoms): 1,125 to 14,997 s each on 32 vCPUs (AMD EPYC, Intel Xeon).", "search over the ions' shapes, conformers and spins, with the learned potential OrbMol-v2, 4 runs (4 to 13 atoms): 21 to 78 s each on 4 vCPUs (AMD EPYC).", "ωB97X-D3(BJ) relaxations of a cation, with its vibrations, and its single points in four functionals and with spin–orbit coupling, in PySCF, 2 runs (12 to 13 atoms): 682 to 1,491 s each on 8 vCPUs (AMD EPYC, Intel Xeon).", "ωB97X-D3(BJ) relaxations of an anion, with its vibrations, and its single points in four functionals and with spin–orbit coupling, in PySCF, 2 runs (12 to 13 atoms): 2,449 to 2,833 s each on 8 vCPUs (AMD EPYC, Intel Xeon).", "search over shapes, conformers and spins, with the learned potential OrbMol-v2 (12 atoms): 35 s on 4 vCPUs (Intel Xeon).", "CCSD(T) in a quadruple-zeta basis, in PySCF, 12 runs (4 to 12 atoms): 486 to 8,046 s each on 16 vCPUs (AMD EPYC, Intel Xeon).", "ωB97X-D3(BJ) relaxations of a neutral species, with its vibrations, and its single points in four functionals and with spin–orbit coupling, and its ions at that structure, its Hartree–Fock orbitals and its dipole in small fields, in PySCF, 3 runs (1 to 9 atoms): 20 to 1,350 s each on 4 vCPUs (AMD EPYC).", "CCSD(T) in a quadruple-zeta basis, in PySCF, 6 runs (1 to 9 atoms): 6 to 250 s each on 4 vCPUs (AMD EPYC, Intel Xeon).", "ωB97X-D3(BJ) relaxations of a cation, with its vibrations, and its single points in four functionals and with spin–orbit coupling, in PySCF, 3 runs (1 to 9 atoms): 14 to 685 s each on 4 vCPUs (AMD EPYC, Intel Xeon).", "ωB97X-D3(BJ) relaxations of an anion, with its vibrations, and its single points in four functionals and with spin–orbit coupling, in PySCF, 3 runs (1 to 9 atoms): 13 to 2,117 s each on 4 vCPUs (AMD EPYC, Intel Xeon).", "a repeat of two charges' ωB97M-V single points, for the orbital between them, in PySCF (13 atoms): 175 s on 8 vCPUs (AMD EPYC)."]}